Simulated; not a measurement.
{"formula": "Sr3CaMn2Ti2O12", "space_group": "Cmm2", "property": "band gap and magnetic moments under pressure", "method": {"name": "r²SCAN+U (U = 1.7 eV on Mn and 1.4 eV on Ti), from cells of slightly less and more volume with the shape and atoms relaxed, at 0 K", "program": "dft", "known_error": "In our tests of r²SCAN on nine mostly stiff crystals without moments, the gap's dE/d ln V was on average 1.0 eV from the measured one and its dE/dP 7 meV per GPa, though a soft crystal's error per GPa can be many times that, and those tests say nothing of a magnet's slopes."}, "notes": ["The remaining notes are on the crystal's structure and ground state.", "In our tests on oxides, the gap in r²SCAN with a U missed measured ones by 0.5 eV on average, and was about as often too wide as too narrow.", "r²SCAN+U can choose the wrong magnetic order, or give one to a crystal that really has none."], "caution": "Some of these results are doubtful; see the notes after them.", "structure": {"cell": {"a": 10.861, "b": 10.862, "c": 7.679}, "sites": [["Sr", "4d", 0.2474, 0, 0], ["Sr", "4d", 0.2478, 0, 0.4951], ["Sr", "4e", 0, 0.2476, -0.0006], ["Ca", "4e", 0, 0.2429, 0.4895], ["Mn", "2a", 0, 0, 0.2483], ["Mn", "2a", 0, 0, 0.7453], ["Mn", "4c", 0.25, 0.25, 0.2484], ["Ti", "2b", 0, 0.5, 0.249], ["Ti", "2b", 0, 0.5, 0.7455], ["Ti", "4c", 0.25, 0.25, 0.7445], ["O", "2a", 0, 0, 0.4973], ["O", "2a", 0, 0, 0.9998], ["O", "2b", 0, 0.5, 0.4972], ["O", "2b", 0, 0.5, 0.9996], ["O", "4c", 0.25, 0.25, 0.003], ["O", "4c", 0.25, 0.25, 0.4935], ["O", "8f", 0.1219, 0.1234, 0.7448], ["O", "8f", 0.123, 0.1259, 0.2526], ["O", "8f", 0.1254, 0.3742, 0.7469], ["O", "8f", 0.1267, 0.372, 0.251]], "relaxed_in": "r²SCAN+U (U = 1.7 eV on Mn and 1.4 eV on Ti)", "starting_structure": "a calculated one from the Materials Project"}, "values": {"gap_slope_with_pressure_meV_per_GPa": 25.8, "gap_slope_with_log_volume_eV": -4.85, "least_direct_gap_slope_with_log_volume_eV": null, "log_moment_slope_with_log_volume": 0.43, "hydrostatic_bulk_modulus_GPa": 188}, "ground_state": {"method": "r²SCAN+U", "program": "dft", "energy_above_hull_meV_per_atom": 28, "band_gap_eV": 0.93, "magnetic_order": "ferrimagnetic"}, "notes_on_the_results": {"notes": ["With 2% less and more volume (steps of 0.02 in ln V), and the shape and atoms relaxed, in the same magnetic order, the pressure changes by +3.95 and −3.57 GPa, which is a bulk modulus of 188 GPa. Each 1% of volume changes a by 0.33%, b by 0.33% and c by 0.34%.", "The r²SCAN+U gap changes by +100 meV when squeezed and by −94 meV when stretched, so dE/d ln V is −4.85 eV and dE/dP is 25.8 meV per GPa.", "The least direct gap is given no slope, since the cell folds the bands of a smaller one.", "The integral of the spin density's size, which is 0.32 μB per atom, changes by −0.83% when squeezed and by +0.91% when stretched, so d ln m/d ln V is 0.43. The net moment doesn't change.", "Its elastic constants didn't settle whether the structure is mechanically stable, and these results are for it with its symmetry kept."]}, "run_times": {"this_property": ["r²SCAN+U relaxation in a fixed cell, 8 runs (40 atoms, 96 k-points, spin-polarised): from 83 s (4 steps) to 4.5 min (6 steps) on 16 vCPUs, summing to 20 min.", "r²SCAN+U single point with band energies, 3 runs (40 atoms, 96 k-points, bands at 24 k-points, spin-polarised): 43 to 88 s each on 16 vCPUs (AMD EPYC), summing to 3.0 min.", "Together these used 6.3 vCPU-hours."]}}